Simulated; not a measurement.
{"material": "VRh₃ on Si(111)", "family": "metallic compounds on silicon and germanium", "design": {"semiconductor": "Si", "face": "(111)", "contact": "VRh3"}, "name": "VRh₃ on Si(111)", "semiconductor": "Si", "semiconductor_face": "(111)", "contact": "VRh3", "contact_structure": "relaxed from COD 1523066", "contact_space_group": "Pm-3m", "spin": "none, so any magnetic order is left out", "terminating_element": null, "segregated_element": null, "method": "Periodic cells of alternating semiconductor and contact, each with two interfaces and its own orientation of the contact, which takes the strain. The learned potential PET-MAD chose each cell's endings and arrangement. Our DFT code then relaxed all but the semiconductor's middle in r²SCAN (PAW, 480 eV). A barrier joins r²SCAN's Fermi level to the bulk's HSE06 band edges through the electrostatic potential in that middle, with spin–orbit coupling in the valence edge. It and the interface energy are means of the cell's two interfaces. The interface energy is against the bulk semiconductor and the strained contact, whose strain energy is the learned potential's, at the chemical potentials given, which are in the middle of any range that is left free, and against the pure element for any added atoms. That with no reservoir has each cell at the potentials that favour it least, of those that the two crystals allow. A relaxation has settled once its forces are under 0.12 eV/Å and the next step promises under 0.03 eV, or once they are under 0.35 eV/Å and two steps have gained under 0.03 eV.", "check_against_measurements": {"summary": "This method failed its comparison with measurements on such contacts. Against published barriers of 12 compound contacts on Si and Ge, half of them sputtered nitrides and most with one reading, it was 0.30 eV off (root mean square). The difference between two contacts was 0.36 eV off, which is worse than the 0.26 eV of predicting none, and had the right sign in only 7 of 18 pairs that differ by 0.2 eV or more. Three of the nitrides, including the worst miss, had an amorphous layer at the interface, which the calculation lacks, but it fails without them too. SiGe and interface energies are unchecked. So these values are this method's, and aren't known to be a real contact's.", "properties": {}}, "notes": ["every interface is clean and at 0 K; the search lets the outer 3 to 4 Å of each crystal mix, which for a reactive metal can take up most or all of the contact, as that may be only 11 Å thick", "the search is short and can miss the lowest arrangement, and the barriers have no image lowering or band bending", "the k-mesh is shifted to leave out the zone's centre, so states at a band's very edge aren't sampled; a negative barrier means that the Fermi level lies in the band, and its size is rough", "VASP supplied the band edges' small steps from the k-mesh to the true extrema, and the spin–orbit shift"], "caution": "Some of these results are doubtful; see the notes after them.", "electron_barrier_eV": 0.72, "hole_barrier_eV": 0.4, "hse06_band_gap_eV": 1.12, "interface_energy_J_per_m2": -1.49, "interface_energy_with_no_reservoir_J_per_m2": -1.25, "values_are": "means over the cells", "cells_without_a_result": 0, "barrier_standard_error_eV": 0.1, "barrier_standard_error_is": "from the 0.14 eV by which such a contact's cells usually scatter", "chemical_potentials_against_the_elements_eV": {"Si": 0.0, "V": -0.83, "Rh": -0.28}, "cells": [{"contact_face": "(111)", "contact_strains_percent": [-4.7, -4.7], "area_angstrom2": 89.7, "formula": "Rh74Si111V22", "electron_barrier_eV": 0.76, "hole_barrier_eV": 0.36, "interface_energy_J_per_m2": -1.44, "depth_of_the_deepest_atom_whose_bonding_differs_from_the_bulks_angstrom": 3.9, "k_mesh": [4, 4, 1], "largest_force_eV_per_angstrom": 0.09, "relaxation_settled": true, "thickest_mixed_layer_angstrom": 5.2, "contact_atoms": 96, "contact_atoms_over_3.6_angstrom_from_the_semiconductors": 31, "structure_from_the_learned_potential": {"lattice_angstrom": [[-1.923, 9.993, 0.0], [-7.693, -6.662, 0.0], [-1.505, 3.438, 37.132]], "species": ["V", "V", "V", "V", "Si", "Rh", "Rh", "Rh", "Rh", "Rh", "Rh", "Rh", "Rh", "Rh", "Rh", "Rh", "Si", "Si", "Si", "Rh", "Si", "Si", "Rh", "Rh", "V", "V", "Rh", "Rh", "Rh", "Rh", "Si", "Si", "Si", "Rh", "Si", "Si", "Rh", "Rh", "Si", "Rh", "Si", "Si", "Rh", "Rh", "Si", "Si", "Si", "Si", "Si", "Si", "Si", "Si", "Si", "Si", "Si", "Si", "Si", "Si", "Si", "Si", "Si", "Si", "Si", "Si", "Si", "Si", "Si", "Si", "Si", "Si", "Si", "Si", "Si", "Si", "Si", "Si", "Si", "Si", "Si", "Si", "Si", "Si", "Si", "Si", "Si", "Si", "Si", "Si", "Si", "Si", "Si", "Si", "Si", "Si", "Si", "Si", "Si", "Si", "Si", "Si", "Si", "Si", "Si", "Si", "Si", "Si", "Si", "Si", "Si", "Si", "Si", "Si", "Si", "Si", "Si", "Si", "Si", "Si", "Si", "Si", "Si", "Si", "Si", "Si", "Si", "Si", "Si", "Si", "Rh", "Rh", "Rh", "Si", "Rh", "Si", "Si", "Rh", "Si", "Rh", "Si", "Rh", "Si", "Si", "Si", "Rh", "Rh", "Rh", "Rh", "Si", "Si", "Rh", "Rh", "Rh", "Si", "V", "Rh", "Si", "V", "Si", "V", "Rh", "Rh", "Rh", "Rh", "Rh", "Rh", "Rh", "V", "Rh", "Rh", "Rh", "Rh", "V", "V", "V", "V", "V", "V", "V", "V", "Rh", "Rh", "Rh", "Rh", "Rh", "Rh", "Rh", "Rh", "Rh", "Rh", "Rh", "Rh", "V", "V", "V", "V", "Rh", "Rh", "Rh", "Rh", "Rh", "Rh", "Rh", "Rh", "Rh", "Rh", "Rh", "Rh"], "cartesian_positions_angstrom": [[-5.915, -4.795, -15.422], [-7.005, 0.236, -15.277], [-3.177, 3.531, -15.138], [-2.253, -1.494, -15.344], [-0.22, 0.196, -15.299], [-2.542, 0.906, -15.171], [-1.857, 7.82, -15.091], [-6.574, -2.238, -15.096], [-4.163, -3.089, -15.111], [-0.593, 2.57, -15.094], [-3.699, 5.976, -15.031], [-4.652, -0.501, -15.066], [-7.548, 2.857, -14.95], [-1.245, 5.222, -14.823], [-5.015, 2.068, -14.778], [-5.728, 4.585, -13.977], [-8.126, 1.077, -13.222], [-5.178, -1.914, -13.097], [-4.807, 6.77, -13.068], [-6.259, -4.068, -13.057], [-2.84, 5.141, -12.934], [-3.003, 1.531, -12.952], [-0.642, 0.59, -12.965], [-3.078, -0.832, -12.878], [-5.645, 0.652, -12.806], [-7.507, -1.321, -12.706], [-1.377, 3.351, -12.564], [-2.631, 7.524, -12.395], [-7.066, 2.945, -12.25], [-4.17, 3.297, -11.97], [-6.285, 5.068, -11.705], [-9.192, 2.702, -11.203], [-7.538, -4.358, -11.025], [-7.82, 0.707, -10.773], [-5.954, -0.777, -10.743], [-3.521, -1.667, -10.736], [-4.488, 6.201, -10.685], [-3.98, 0.668, -10.644], [-2.156, 6.142, -10.491], [-5.507, -3.089, -10.582], [-2.406, 2.758, -10.474], [-5.789, 2.3, -10.382], [-1.205, 0.598, -10.133], [-8.127, -2.039, -10.074], [-7.696, 0.083, -8.394], [-3.873, 6.637, -8.341], [-3.802, 0.089, -8.312], [-9.566, 3.323, -8.268], [-5.766, 3.25, -8.215], [-1.92, 3.428, -8.234], [-5.664, -3.304, -8.276], [-1.869, 1.167, -7.5], [-7.596, -2.173, -7.512], [-1.942, 7.754, -7.478], [-7.657, 4.447, -7.484], [-3.876, 4.459, -7.466], [-3.786, -2.147, -7.447], [-5.755, 1.062, -7.411], [-7.693, -2.221, -5.104], [-1.923, 7.773, -5.104], [-5.77, 1.11, -5.104], [-7.693, 4.442, -5.104], [-1.923, 1.11, -5.104], [-3.846, 4.442, -5.104], [-3.846, -2.221, -5.104], [-5.77, -1.11, -4.318], [-7.693, 2.221, -4.318], [-3.846, 2.221, -4.318], [-5.77, 5.552, -4.318], [-7.693, -4.442, -4.318], [-1.923, 5.552, -4.318], [-1.923, -1.11, -4.318], [-5.77, -1.11, -1.963], [-7.693, 2.221, -1.963], [-3.846, 2.221, -1.963], [-5.77, 5.552, -1.963], [-7.693, -4.442, -1.963], [-1.923, 5.552, -1.963], [-1.923, -1.11, -1.963], [-3.846, 0.0, -1.178], [-5.77, 3.331, -1.178], [-1.923, 3.331, -1.178], [-3.846, 6.662, -1.178], [-5.77, -3.331, -1.178], [-7.693, 0.0, -1.178], [-1.923, 9.993, -1.178], [-3.846, 0.0, 1.178], [-5.77, 3.331, 1.178], [-1.923, 3.331, 1.178], [-3.846, 6.662, 1.178], [-5.77, -3.331, 1.178], [-7.693, 0.0, 1.178], [-1.923, 9.993, 1.178], [-1.923, 1.11, 1.963], [-3.846, 4.442, 1.963], [-7.693, -2.221, 1.963], [-1.923, 7.773, 1.963], [-3.846, -2.221, 1.963], [-5.77, 1.11, 1.963], [-7.693, 4.442, 1.963], [-1.923, 1.11, 4.318], [-3.846, 4.442, 4.318], [-7.693, -2.221, 4.318], [-1.923, 7.773, 4.318], [-3.846, -2.221, 4.318], [-5.77, 1.11, 4.318], [-7.693, 4.442, 4.318], [-7.693, -4.442, 5.104], [-1.923, 5.552, 5.104], [-5.77, -1.11, 5.104], [-7.693, 2.221, 5.104], [-1.923, -1.11, 5.104], [-3.846, 2.221, 5.104], [-5.77, 5.552, 5.104], [-5.84, 5.497, 7.475], [-7.645, 2.105, 7.443], [-5.768, -1.095, 7.464], [-1.924, 5.561, 7.401], [-3.91, 2.22, 7.494], [-1.999, -1.15, 7.482], [-7.629, -4.496, 7.554], [-3.87, 6.582, 8.185], [-1.942, 3.335, 8.123], [-9.58, 3.205, 8.134], [-3.867, 0.023, 8.338], [-5.73, -3.248, 8.4], [-7.721, -0.095, 8.34], [-5.876, 3.311, 8.438], [-8.0, -3.597, 9.923], [-3.024, 8.965, 9.961], [-3.246, 6.21, 10.38], [-8.457, 1.74, 10.397], [-5.226, -2.553, 10.694], [-2.444, 3.971, 10.515], [-4.327, 2.435, 10.607], [-8.153, -0.678, 10.627], [-1.405, 1.114, 10.637], [-3.674, 0.119, 10.705], [-5.44, 5.485, 10.808], [-6.585, 3.427, 10.82], [-2.955, -2.186, 11.017], [-6.243, -4.627, 11.125], [-5.993, -0.281, 11.121], [-1.816, 7.706, 12.396], [-5.25, 1.54, 12.608], [-6.983, -2.337, 12.852], [-0.724, 2.071, 12.642], [-1.713, 5.231, 12.636], [-7.522, 2.262, 12.812], [-4.139, 5.991, 12.962], [-3.15, 3.385, 12.814], [-2.297, -1.3, 13.02], [-5.437, 4.032, 13.086], [-4.51, -3.37, 13.095], [-7.813, 4.484, 13.258], [-2.832, 1.032, 13.168], [-4.69, -0.918, 13.189], [-0.256, -0.101, 13.4], [-7.345, -0.128, 13.329], [-2.115, 6.15, 14.854], [-6.177, 2.902, 15.006], [-7.09, -3.806, 15.19], [-5.679, 0.379, 15.175], [-4.107, 4.539, 15.239], [-5.151, -2.159, 15.214], [-1.37, 1.254, 15.263], [-1.729, 3.702, 14.906], [-3.258, -0.441, 15.31], [-2.786, 8.665, 15.403], [-8.07, 1.254, 15.364], [-6.562, 5.387, 15.426], [-4.641, 7.049, 15.438], [-3.796, 2.05, 15.412], [-7.518, -1.322, 15.49], [-8.519, 3.726, 15.662], [-5.608, 4.241, 17.35], [-1.805, 7.578, 17.431], [-4.678, -0.75, 17.359], [-0.816, 2.588, 17.362], [-2.283, -1.567, 17.688], [-6.12, -4.877, 17.657], [-3.204, 3.412, 17.447], [-7.078, 0.104, 17.53], [-3.71, 5.911, 17.601], [-7.553, 2.596, 17.652], [-2.769, 0.926, 17.501], [-6.598, -2.418, 17.506], [-4.199, -3.233, 17.626], [-0.378, 0.103, 17.632], [-5.176, 1.765, 17.468], [-1.322, 5.076, 17.406], [-6.611, 1.499, 19.958], [-2.752, 4.836, 19.762], [-5.623, -3.464, 20.195], [-1.795, -0.19, 19.984], [-5.159, 5.625, 19.864], [-9.027, 2.311, 19.816], [-4.19, 0.603, 19.705], [-8.051, -2.693, 19.702], [-4.72, 3.125, 19.683], [-8.528, -0.179, 19.703], [-3.748, -1.893, 19.887], [-7.59, -5.166, 19.845], [-7.092, 4.024, 19.851], [-3.239, 7.306, 19.931], [-6.095, -1.034, 19.672], [-2.294, 2.334, 19.713]]}, "structure_relaxed_in_r2scan": {"lattice_angstrom": [[-1.923, 9.993, 0.0], [-7.693, -6.662, 0.0], [-1.577, 3.511, 37.164]], "species": ["V", "V", "V", "V", "Si", "Rh", "Rh", "Rh", "Rh", "Rh", "Rh", "Rh", "Rh", "Rh", "Rh", "Rh", "Si", "Si", "Si", "Rh", "Si", "Si", "Rh", "Rh", "V", "V", "Rh", "Rh", "Rh", "Rh", "Si", "Si", "Si", "Rh", "Si", "Si", "Rh", "Rh", "Si", "Rh", "Si", "Si", "Rh", "Rh", "Si", "Si", "Si", "Si", "Si", "Si", "Si", "Si", "Si", "Si", "Si", "Si", "Si", "Si", "Si", "Si", "Si", "Si", "Si", "Si", "Si", "Si", "Si", "Si", "Si", "Si", "Si", "Si", "Si", "Si", "Si", "Si", "Si", "Si", "Si", "Si", "Si", "Si", "Si", "Si", "Si", "Si", "Si", "Si", "Si", "Si", "Si", "Si", "Si", "Si", "Si", "Si", "Si", "Si", "Si", "Si", "Si", "Si", "Si", "Si", "Si", "Si", "Si", "Si", "Si", "Si", "Si", "Si", "Si", "Si", "Si", "Si", "Si", "Si", "Si", "Si", "Si", "Si", "Si", "Si", "Si", "Si", "Si", "Si", "Rh", "Rh", "Rh", "Si", "Rh", "Si", "Si", "Rh", "Si", "Rh", "Si", "Rh", "Si", "Si", "Si", "Rh", "Rh", "Rh", "Rh", "Si", "Si", "Rh", "Rh", "Rh", "Si", "V", "Rh", "Si", "V", "Si", "V", "Rh", "Rh", "Rh", "Rh", "Rh", "Rh", "Rh", "V", "Rh", "Rh", "Rh", "Rh", "V", "V", "V", "V", "V", "V", "V", "V", "Rh", "Rh", "Rh", "Rh", "Rh", "Rh", "Rh", "Rh", "Rh", "Rh", "Rh", "Rh", "V", "V", "V", "V", "Rh", "Rh", "Rh", "Rh", "Rh", "Rh", "Rh", "Rh", "Rh", "Rh", "Rh", "Rh"], "cartesian_positions_angstrom": [[-5.896, -4.848, -15.386], [-6.96, 0.201, -15.311], [-3.116, 3.521, -15.156], [-2.182, -1.498, -15.349], [-0.16, 0.161, -15.23], [-2.497, 0.873, -15.181], [-1.805, 7.78, -15.116], [-6.53, -2.284, -15.132], [-4.105, -3.089, -15.148], [-0.564, 2.552, -15.052], [-3.661, 5.913, -15.039], [-4.622, -0.513, -15.078], [-7.461, 2.771, -14.986], [-1.192, 5.212, -14.747], [-4.932, 2.045, -14.77], [-5.769, 4.585, -13.998], [-8.118, 1.001, -13.213], [-5.171, -1.907, -13.159], [-4.801, 6.751, -13.095], [-6.286, -4.045, -13.013], [-2.822, 5.165, -12.89], [-2.99, 1.539, -12.971], [-0.685, 0.587, -12.924], [-3.09, -0.85, -12.879], [-5.626, 0.639, -12.799], [-7.417, -1.372, -12.603], [-1.4, 3.361, -12.521], [-2.629, 7.562, -12.388], [-7.131, 2.978, -12.239], [-4.212, 3.275, -11.992], [-6.307, 5.089, -11.704], [-9.214, 2.713, -11.156], [-7.553, -4.313, -10.989], [-7.844, 0.729, -10.758], [-5.944, -0.698, -10.643], [-3.541, -1.63, -10.711], [-4.512, 6.246, -10.711], [-3.945, 0.714, -10.663], [-2.196, 6.226, -10.417], [-5.547, -3.028, -10.575], [-2.472, 2.819, -10.463], [-5.811, 2.306, -10.418], [-1.187, 0.645, -10.095], [-8.208, -1.984, -10.008], [-7.71, 0.078, -8.368], [-3.882, 6.62, -8.343], [-3.822, 0.096, -8.32], [-9.567, 3.338, -8.241], [-5.774, 3.232, -8.238], [-1.927, 3.402, -8.219], [-5.669, -3.281, -8.266], [-1.886, 1.153, -7.481], [-7.605, -2.189, -7.494], [-1.953, 7.749, -7.483], [-7.647, 4.451, -7.497], [-3.887, 4.44, -7.466], [-3.783, -2.143, -7.454], [-5.767, 1.048, -7.404], [-7.693, -2.221, -5.104], [-1.923, 7.773, -5.104], [-5.77, 1.11, -5.104], [-7.693, 4.442, -5.104], [-1.923, 1.11, -5.104], [-3.846, 4.442, -5.104], [-3.846, -2.221, -5.104], [-5.77, -1.11, -4.318], [-7.693, 2.221, -4.318], [-3.846, 2.221, -4.318], [-5.77, 5.552, -4.318], [-7.693, -4.442, -4.318], [-1.923, 5.552, -4.318], [-1.923, -1.11, -4.318], [-5.77, -1.11, -1.963], [-7.693, 2.221, -1.963], [-3.846, 2.221, -1.963], [-5.77, 5.552, -1.963], [-7.693, -4.442, -1.963], [-1.923, 5.552, -1.963], [-1.923, -1.11, -1.963], [-3.846, 0.0, -1.178], [-5.77, 3.331, -1.178], [-1.923, 3.331, -1.178], [-3.846, 6.662, -1.178], [-5.77, -3.331, -1.178], [-7.693, 0.0, -1.178], [-1.923, 9.993, -1.178], [-3.846, 0.0, 1.178], [-5.77, 3.331, 1.178], [-1.923, 3.331, 1.178], [-3.846, 6.662, 1.178], [-5.77, -3.331, 1.178], [-7.693, 0.0, 1.178], [-1.923, 9.993, 1.178], [-1.923, 1.11, 1.963], [-3.846, 4.442, 1.963], [-7.693, -2.221, 1.963], [-1.923, 7.773, 1.963], [-3.846, -2.221, 1.963], [-5.77, 1.11, 1.963], [-7.693, 4.442, 1.963], [-1.923, 1.11, 4.318], [-3.846, 4.442, 4.318], [-7.693, -2.221, 4.318], [-1.923, 7.773, 4.318], [-3.846, -2.221, 4.318], [-5.77, 1.11, 4.318], [-7.693, 4.442, 4.318], [-7.693, -4.442, 5.104], [-1.923, 5.552, 5.104], [-5.77, -1.11, 5.104], [-7.693, 2.221, 5.104], [-1.923, -1.11, 5.104], [-3.846, 2.221, 5.104], [-5.77, 5.552, 5.104], [-5.85, 5.471, 7.466], [-7.67, 2.099, 7.431], [-5.781, -1.098, 7.465], [-1.941, 5.539, 7.392], [-3.927, 2.197, 7.503], [-2.036, -1.176, 7.488], [-7.652, -4.497, 7.546], [-3.887, 6.544, 8.186], [-1.956, 3.32, 8.12], [-9.597, 3.212, 8.112], [-3.891, 0.004, 8.364], [-5.732, -3.264, 8.379], [-7.742, -0.106, 8.321], [-5.899, 3.289, 8.43], [-8.016, -3.634, 9.949], [-2.997, 8.939, 9.944], [-3.276, 6.207, 10.403], [-8.425, 1.719, 10.368], [-5.258, -2.6, 10.684], [-2.467, 3.943, 10.502], [-4.332, 2.422, 10.65], [-8.174, -0.709, 10.604], [-1.419, 1.073, 10.648], [-3.675, 0.086, 10.753], [-5.461, 5.49, 10.769], [-6.591, 3.414, 10.824], [-2.97, -2.189, 11.081], [-6.24, -4.697, 11.107], [-6.03, -0.316, 11.133], [-1.896, 7.695, 12.31], [-5.272, 1.502, 12.618], [-7.04, -2.32, 12.712], [-0.721, 2.044, 12.65], [-1.768, 5.226, 12.612], [-7.573, 2.195, 12.784], [-4.152, 5.951, 12.996], [-3.172, 3.362, 12.857], [-2.319, -1.382, 13.147], [-5.442, 4.02, 13.053], [-4.591, -3.359, 13.109], [-7.801, 4.435, 13.268], [-2.839, 0.987, 13.138], [-4.704, -0.962, 13.189], [-0.264, -0.138, 13.4], [-7.391, -0.181, 13.367], [-2.098, 6.21, 14.821], [-6.143, 2.92, 14.998], [-7.067, -3.734, 15.117], [-5.679, 0.375, 15.166], [-4.077, 4.577, 15.282], [-5.113, -2.131, 15.289], [-1.345, 1.301, 15.262], [-1.705, 3.75, 14.947], [-3.243, -0.378, 15.358], [-2.776, 8.715, 15.433], [-8.042, 1.279, 15.398], [-6.554, 5.411, 15.424], [-4.606, 7.074, 15.414], [-3.743, 2.086, 15.409], [-7.506, -1.32, 15.545], [-8.512, 3.768, 15.676], [-5.588, 4.261, 17.338], [-1.79, 7.596, 17.41], [-4.665, -0.728, 17.405], [-0.786, 2.623, 17.294], [-2.254, -1.547, 17.706], [-6.093, -4.853, 17.652], [-3.171, 3.44, 17.464], [-7.054, 0.133, 17.593], [-3.701, 5.916, 17.699], [-7.532, 2.62, 17.667], [-2.745, 0.955, 17.548], [-6.575, -2.402, 17.6], [-4.161, -3.215, 17.595], [-0.358, 0.126, 17.63], [-5.15, 1.792, 17.438], [-1.304, 5.115, 17.41], [-6.633, 1.545, 19.975], [-2.762, 4.864, 19.798], [-5.615, -3.42, 20.229], [-1.809, -0.166, 20.017], [-5.176, 5.66, 19.906], [-9.042, 2.34, 19.807], [-4.203, 0.644, 19.729], [-8.068, -2.666, 19.744], [-4.736, 3.158, 19.67], [-8.547, -0.145, 19.748], [-3.763, -1.852, 19.856], [-7.601, -5.127, 19.846], [-7.11, 4.061, 19.879], [-3.251, 7.349, 20.016], [-6.112, -1.007, 19.768], [-2.296, 2.366, 19.759]]}}, {"contact_face": "(111)", "contact_strains_percent": [-4.7, -4.7], "area_angstrom2": 89.7, "formula": "Rh71Si110V20", "electron_barrier_eV": 0.69, "hole_barrier_eV": 0.43, "interface_energy_J_per_m2": -1.53, "rough_electron_barriers_at_the_semiconductors_upper_and_lower_faces_from_the_field_in_its_middle_eV": [0.78, 0.59], "depth_of_the_deepest_atom_whose_bonding_differs_from_the_bulks_angstrom": 4.0, "k_mesh": [4, 4, 1], "largest_force_eV_per_angstrom": 0.086, "relaxation_settled": true, "thickest_mixed_layer_angstrom": 5.7, "contact_atoms": 91, "contact_atoms_over_3.6_angstrom_from_the_semiconductors": 25, "structure_from_the_learned_potential": {"lattice_angstrom": [[-1.923, 9.993, 0.0], [-7.693, -6.662, 0.0], [-3.595, 0.531, 36.852]], "species": ["V", "Si", "V", "Rh", "V", "V", "Rh", "Rh", "Rh", "Rh", "Rh", "Rh", "Rh", "Si", "Si", "Si", "Si", "Si", "Rh", "Rh", "Rh", "Rh", "Rh", "Rh", "Rh", "Si", "Rh", "Rh", "Si", "Rh", "Rh", "Si", "Si", "Si", "Si", "Rh", "Si", "Rh", "Si", "Rh", "Si", "Si", "Si", "Si", "Si", "Si", "Si", "Si", "Si", "Si", "Si", "Si", "Si", "Si", "Si", "Si", "Si", "Si", "Si", "Si", "Si", "Si", "Si", "Si", "Si", "Si", "Si", "Si", "Si", "Si", "Si", "Si", "Si", "Si", "Si", "Si", "Si", "Si", "Si", "Si", "Si", "Si", "Si", "Si", "Si", "Si", "Si", "Si", "Si", "Si", "Si", "Si", "Si", "Si", "Si", "Si", "Si", "Si", "Si", "Si", "Si", "Si", "Si", "Si", "Si", "Si", "Si", "Si", "Si", "Si", "Si", "Si", "Si", "Si", "Si", "Si", "Si", "Si", "Si", "Si", "Si", "Si", "Si", "Si", "Si", "Rh", "Rh", "Si", "Si", "Rh", "Rh", "Si", "Rh", "Si", "Si", "Rh", "Rh", "Si", "Rh", "V", "Rh", "V", "Rh", "Si", "Rh", "V", "Si", "V", "Rh", "Rh", "Si", "Rh", "Si", "Rh", "Rh", "Rh", "Rh", "Rh", "Rh", "Rh", "Rh", "Rh", "Si", "Rh", "Rh", "V", "V", "V", "V", "Rh", "Rh", "Rh", "Rh", "Rh", "Rh", "Rh", "Rh", "Rh", "Rh", "Rh", "Rh", "V", "V", "V", "V", "Rh", "Rh", "Rh", "Rh", "Rh", "Rh", "Rh", "Rh", "Rh", "Rh", "Rh", "Rh", "V", "V", "V", "V"], "cartesian_positions_angstrom": [[-7.266, 3.644, -14.961], [-5.644, 1.291, -14.552], [-3.03, 6.383, -14.926], [-8.547, 1.329, -14.734], [-2.747, 1.363, -15.12], [-5.958, -3.143, -14.474], [-3.944, -0.568, -14.385], [-4.231, 3.32, -14.703], [-0.191, 1.819, -14.652], [-1.338, -0.964, -14.766], [-1.607, 4.431, -14.656], [-5.535, 5.888, -14.381], [-6.714, -0.813, -14.099], [-9.275, 3.274, -13.262], [-1.09, 6.162, -13.137], [-2.727, -2.255, -13.178], [-2.284, 2.831, -13.064], [-5.641, 3.94, -12.922], [-5.915, -4.952, -12.712], [-4.472, 1.701, -12.318], [-7.18, 2.118, -12.61], [-4.93, -1.974, -12.249], [-1.907, 0.482, -12.53], [-7.71, -2.782, -12.115], [-2.459, 7.918, -12.271], [-6.136, -0.012, -11.848], [-2.857, 5.03, -12.044], [-5.544, 5.496, -11.227], [-7.904, -5.06, -11.234], [-8.2, -0.106, -10.762], [-3.824, -2.141, -9.684], [-4.676, 3.42, -10.624], [-8.598, 2.212, -10.627], [-3.592, -0.206, -11.044], [-5.779, -3.432, -10.692], [-2.416, 2.497, -10.63], [-3.738, 6.863, -10.629], [-6.266, 1.77, -9.98], [-1.357, 4.495, -10.299], [-8.004, 4.298, -9.839], [-1.89, 1.064, -7.531], [-9.53, 3.328, -8.241], [-7.712, -0.047, -8.412], [-3.811, -0.007, -8.401], [-5.757, 3.328, -8.238], [-5.764, -3.332, -8.271], [-3.791, 6.727, -8.252], [-1.966, 3.301, -8.26], [-5.762, 1.03, -7.547], [-3.816, -2.195, -7.375], [-7.697, -2.233, -7.474], [-1.841, 7.779, -7.456], [-7.636, 4.451, -7.403], [-3.843, 4.486, -7.471], [-7.693, -2.221, -5.104], [-1.923, 7.773, -5.104], [-5.77, 1.11, -5.104], [-7.693, 4.442, -5.104], [-1.923, 1.11, -5.104], [-3.846, 4.442, -5.104], [-3.846, -2.221, -5.104], [-5.77, -1.11, -4.318], [-7.693, 2.221, -4.318], [-3.846, 2.221, -4.318], [-5.77, 5.552, -4.318], [-7.693, -4.442, -4.318], [-1.923, 5.552, -4.318], [-1.923, -1.11, -4.318], [-5.77, -1.11, -1.963], [-7.693, 2.221, -1.963], [-3.846, 2.221, -1.963], [-5.77, 5.552, -1.963], [-7.693, -4.442, -1.963], [-1.923, 5.552, -1.963], [-1.923, -1.11, -1.963], [-3.846, 0.0, -1.178], [-5.77, 3.331, -1.178], [-1.923, 3.331, -1.178], [-3.846, 6.662, -1.178], [-5.77, -3.331, -1.178], [-7.693, 0.0, -1.178], [-1.923, 9.993, -1.178], [-3.846, 0.0, 1.178], [-5.77, 3.331, 1.178], [-1.923, 3.331, 1.178], [-3.846, 6.662, 1.178], [-5.77, -3.331, 1.178], [-7.693, 0.0, 1.178], [-1.923, 9.993, 1.178], [-1.923, 1.11, 1.963], [-3.846, 4.442, 1.963], [-7.693, -2.221, 1.963], [-1.923, 7.773, 1.963], [-3.846, -2.221, 1.963], [-5.77, 1.11, 1.963], [-7.693, 4.442, 1.963], [-1.923, 1.11, 4.318], [-3.846, 4.442, 4.318], [-7.693, -2.221, 4.318], [-1.923, 7.773, 4.318], [-3.846, -2.221, 4.318], [-5.77, 1.11, 4.318], [-7.693, 4.442, 4.318], [-7.693, -4.442, 5.104], [-1.923, 5.552, 5.104], [-5.77, -1.11, 5.104], [-7.693, 2.221, 5.104], [-1.923, -1.11, 5.104], [-3.846, 2.221, 5.104], [-5.77, 5.552, 5.104], [-1.865, -1.07, 7.431], [-1.844, 5.554, 7.404], [-5.809, 5.556, 7.435], [-3.75, 2.312, 7.485], [-7.777, -4.45, 7.485], [-5.777, -1.085, 7.545], [-7.711, 2.26, 7.499], [-3.838, 6.666, 8.003], [-3.794, 0.056, 8.109], [-5.726, 3.34, 8.2], [-5.832, -3.512, 8.4], [-7.724, 0.056, 8.394], [-1.895, 3.455, 8.49], [-0.033, 0.018, 8.435], [-3.062, 6.144, 10.093], [-6.082, -1.671, 10.001], [-8.75, 0.698, 10.529], [-4.053, -0.34, 10.376], [-5.379, 3.388, 10.534], [-5.855, -4.661, 10.632], [-1.823, 4.267, 10.847], [-0.46, 2.396, 10.926], [-0.332, 0.11, 10.823], [-7.681, 2.863, 11.0], [-4.326, -2.944, 10.991], [-2.168, -1.95, 11.054], [-5.93, 1.001, 11.248], [-7.623, -0.898, 11.694], [-4.479, 5.283, 11.715], [-3.4, 2.824, 12.142], [-3.143, 0.335, 12.407], [-2.503, 6.449, 12.784], [-5.459, -1.464, 12.702], [-6.843, -3.302, 13.163], [-6.086, 3.144, 13.031], [-8.204, 1.516, 13.095], [-1.049, -0.728, 13.024], [-8.554, 4.056, 13.088], [-1.09, 1.974, 13.286], [-6.634, 5.837, 13.171], [-3.174, -2.287, 13.112], [-8.684, -1.813, 13.592], [-5.162, 0.933, 13.427], [-3.631, 3.798, 14.158], [-4.176, 6.268, 14.777], [-2.233, 7.966, 14.939], [-7.621, 0.282, 15.224], [-3.219, 1.398, 15.175], [-6.631, -4.397, 15.272], [-2.657, -1.105, 15.057], [-7.956, 2.962, 15.234], [-5.181, -0.534, 15.284], [-7.128, -1.965, 15.741], [-5.974, 4.57, 15.374], [-1.409, 3.253, 15.68], [-4.628, -2.862, 15.388], [-0.773, 0.478, 15.503], [-2.048, 5.6, 15.912], [-5.494, 2.206, 15.511], [-3.162, -2.639, 17.308], [-7.016, -6.014, 17.596], [-4.104, 2.375, 17.6], [-7.996, -0.873, 18.024], [-5.129, -4.299, 17.509], [-1.242, -1.025, 17.48], [-6.038, 0.682, 17.374], [-2.224, 4.027, 18.069], [-5.6, -1.813, 17.718], [-1.74, 1.499, 17.618], [-6.527, 3.195, 17.563], [-2.803, 6.517, 18.161], [-4.511, 4.816, 17.287], [-8.586, 1.452, 17.236], [-3.673, -0.128, 17.301], [-7.558, -3.464, 17.741], [-3.172, 4.843, 20.451], [-7.159, 1.542, 19.498], [-2.212, 0.004, 19.753], [-5.973, -3.362, 19.915], [-5.171, 3.294, 19.932], [-1.318, 6.688, 20.378], [-4.062, -1.678, 19.884], [-0.254, 1.721, 19.858], [-5.372, 5.839, 19.508], [-1.713, 9.245, 20.087], [-4.647, 0.806, 19.669], [-0.668, 4.197, 20.262], [-2.678, 2.424, 19.982], [-6.501, -0.819, 20.219], [-3.604, 7.446, 20.292], [-7.401, 4.198, 19.751]]}, "structure_relaxed_in_r2scan": {"lattice_angstrom": [[-1.923, 9.993, 0.0], [-7.693, -6.662, 0.0], [-3.642, 0.515, 36.828]], "species": ["V", "Si", "V", "Rh", "V", "V", "Rh", "Rh", "Rh", "Rh", "Rh", "Rh", "Rh", "Si", "Si", "Si", "Si", "Si", "Rh", "Rh", "Rh", "Rh", "Rh", "Rh", "Rh", "Si", "Rh", "Rh", "Si", "Rh", "Rh", "Si", "Si", "Si", "Si", "Rh", "Si", "Rh", "Si", "Rh", "Si", "Si", "Si", "Si", "Si", "Si", "Si", "Si", "Si", "Si", "Si", "Si", "Si", "Si", "Si", "Si", "Si", "Si", "Si", "Si", "Si", "Si", "Si", "Si", "Si", "Si", "Si", "Si", "Si", "Si", "Si", "Si", "Si", "Si", "Si", "Si", "Si", "Si", "Si", "Si", "Si", "Si", "Si", "Si", "Si", "Si", "Si", "Si", "Si", "Si", "Si", "Si", "Si", "Si", "Si", "Si", "Si", "Si", "Si", "Si", "Si", "Si", "Si", "Si", "Si", "Si", "Si", "Si", "Si", "Si", "Si", "Si", "Si", "Si", "Si", "Si", "Si", "Si", "Si", "Si", "Si", "Si", "Si", "Si", "Si", "Rh", "Rh", "Si", "Si", "Rh", "Rh", "Si", "Rh", "Si", "Si", "Rh", "Rh", "Si", "Rh", "V", "Rh", "V", "Rh", "Si", "Rh", "V", "Si", "V", "Rh", "Rh", "Si", "Rh", "Si", "Rh", "Rh", "Rh", "Rh", "Rh", "Rh", "Rh", "Rh", "Rh", "Si", "Rh", "Rh", "V", "V", "V", "V", "Rh", "Rh", "Rh", "Rh", "Rh", "Rh", "Rh", "Rh", "Rh", "Rh", "Rh", "Rh", "V", "V", "V", "V", "Rh", "Rh", "Rh", "Rh", "Rh", "Rh", "Rh", "Rh", "Rh", "Rh", "Rh", "Rh", "V", "V", "V", "V"], "cartesian_positions_angstrom": [[-7.207, 3.652, -14.915], [-5.705, 1.296, -14.378], [-2.968, 6.399, -14.977], [-8.464, 1.329, -14.651], [-2.821, 1.442, -15.069], [-6.025, -3.212, -14.572], [-3.979, -0.562, -14.354], [-4.193, 3.437, -14.628], [-0.169, 1.771, -14.658], [-1.354, -0.973, -14.71], [-1.515, 4.423, -14.656], [-5.582, 5.933, -14.495], [-6.716, -0.905, -14.128], [-9.227, 3.273, -13.232], [-1.082, 6.137, -13.075], [-2.63, -2.316, -13.216], [-2.156, 2.875, -13.08], [-5.652, 4.03, -12.825], [-5.912, -4.918, -12.688], [-4.41, 1.694, -12.287], [-7.135, 2.164, -12.456], [-4.831, -2.104, -12.322], [-1.845, 0.538, -12.498], [-7.6, -2.73, -12.093], [-2.374, 7.925, -12.167], [-5.992, -0.069, -11.959], [-3.342, 5.223, -12.578], [-5.592, 5.4, -10.987], [-7.881, -4.988, -11.186], [-7.994, -0.048, -10.774], [-3.79, -2.122, -9.698], [-4.642, 3.347, -10.512], [-8.584, 2.188, -10.461], [-3.529, -0.258, -11.06], [-5.789, -3.38, -10.622], [-2.315, 2.753, -10.687], [-3.799, 6.858, -10.648], [-6.16, 1.745, -9.845], [-1.72, 4.868, -10.82], [-8.044, 4.318, -9.828], [-1.923, 1.076, -7.521], [-9.569, 3.312, -8.229], [-7.721, -0.064, -8.392], [-3.818, -0.053, -8.326], [-5.753, 3.338, -8.155], [-5.806, -3.316, -8.236], [-3.803, 6.668, -8.262], [-1.957, 3.276, -8.353], [-5.758, 0.991, -7.511], [-3.837, -2.233, -7.374], [-7.752, -2.247, -7.49], [-1.865, 7.759, -7.464], [-7.662, 4.446, -7.405], [-3.805, 4.426, -7.461], [-7.693, -2.221, -5.104], [-1.923, 7.773, -5.104], [-5.77, 1.11, -5.104], [-7.693, 4.442, -5.104], [-1.923, 1.11, -5.104], [-3.846, 4.442, -5.104], [-3.846, -2.221, -5.104], [-5.77, -1.11, -4.318], [-7.693, 2.221, -4.318], [-3.846, 2.221, -4.318], [-5.77, 5.552, -4.318], [-7.693, -4.442, -4.318], [-1.923, 5.552, -4.318], [-1.923, -1.11, -4.318], [-5.77, -1.11, -1.963], [-7.693, 2.221, -1.963], [-3.846, 2.221, -1.963], [-5.77, 5.552, -1.963], [-7.693, -4.442, -1.963], [-1.923, 5.552, -1.963], [-1.923, -1.11, -1.963], [-3.846, 0.0, -1.178], [-5.77, 3.331, -1.178], [-1.923, 3.331, -1.178], [-3.846, 6.662, -1.178], [-5.77, -3.331, -1.178], [-7.693, 0.0, -1.178], [-1.923, 9.993, -1.178], [-3.846, 0.0, 1.178], [-5.77, 3.331, 1.178], [-1.923, 3.331, 1.178], [-3.846, 6.662, 1.178], [-5.77, -3.331, 1.178], [-7.693, 0.0, 1.178], [-1.923, 9.993, 1.178], [-1.923, 1.11, 1.963], [-3.846, 4.442, 1.963], [-7.693, -2.221, 1.963], [-1.923, 7.773, 1.963], [-3.846, -2.221, 1.963], [-5.77, 1.11, 1.963], [-7.693, 4.442, 1.963], [-1.923, 1.11, 4.318], [-3.846, 4.442, 4.318], [-7.693, -2.221, 4.318], [-1.923, 7.773, 4.318], [-3.846, -2.221, 4.318], [-5.77, 1.11, 4.318], [-7.693, 4.442, 4.318], [-7.693, -4.442, 5.104], [-1.923, 5.552, 5.104], [-5.77, -1.11, 5.104], [-7.693, 2.221, 5.104], [-1.923, -1.11, 5.104], [-3.846, 2.221, 5.104], [-5.77, 5.552, 5.104], [-1.847, -1.073, 7.436], [-1.82, 5.536, 7.397], [-5.787, 5.542, 7.452], [-3.722, 2.29, 7.469], [-7.745, -4.451, 7.487], [-5.76, -1.1, 7.524], [-7.701, 2.263, 7.531], [-3.812, 6.66, 7.978], [-3.784, 0.046, 8.117], [-5.687, 3.322, 8.191], [-5.801, -3.506, 8.393], [-7.697, 0.036, 8.356], [-1.876, 3.438, 8.465], [-0.02, 0.026, 8.453], [-3.049, 6.22, 10.099], [-6.019, -1.678, 9.963], [-8.729, 0.792, 10.447], [-4.024, -0.343, 10.398], [-5.289, 3.374, 10.508], [-5.922, -4.582, 10.742], [-1.884, 4.28, 10.807], [-0.555, 2.411, 10.792], [-0.325, 0.143, 10.875], [-7.635, 2.924, 10.994], [-4.283, -2.941, 10.998], [-2.121, -1.91, 11.118], [-5.929, 1.01, 11.187], [-7.652, -0.886, 11.551], [-4.498, 5.306, 11.7], [-3.397, 2.801, 12.12], [-3.25, 0.322, 12.489], [-2.429, 6.436, 12.778], [-5.551, -1.434, 12.672], [-6.81, -3.418, 12.896], [-5.989, 3.234, 12.93], [-8.298, 1.596, 13.047], [-1.101, -0.666, 13.06], [-8.529, 3.982, 13.094], [-1.076, 1.917, 13.183], [-6.558, 5.892, 13.181], [-3.224, -2.195, 13.142], [-8.575, -1.869, 13.512], [-5.347, 0.936, 13.418], [-3.565, 3.854, 14.094], [-4.185, 6.304, 14.742], [-2.219, 7.978, 14.957], [-7.6, 0.301, 15.149], [-3.259, 1.438, 15.176], [-6.611, -4.357, 15.137], [-2.638, -1.054, 15.071], [-7.969, 2.993, 15.29], [-5.166, -0.551, 15.271], [-7.127, -1.952, 15.693], [-5.945, 4.572, 15.353], [-1.384, 3.222, 15.616], [-4.622, -2.853, 15.462], [-0.739, 0.558, 15.555], [-2.005, 5.624, 15.85], [-5.49, 2.252, 15.483], [-3.166, -2.639, 17.326], [-7.005, -6.072, 17.772], [-4.101, 2.39, 17.631], [-7.989, -0.849, 17.949], [-5.174, -4.279, 17.452], [-1.263, -1.0, 17.434], [-6.046, 0.72, 17.314], [-2.227, 4.07, 17.94], [-5.58, -1.767, 17.728], [-1.71, 1.526, 17.623], [-6.518, 3.23, 17.552], [-2.771, 6.569, 18.136], [-4.511, 4.843, 17.28], [-8.59, 1.473, 17.236], [-3.666, -0.093, 17.265], [-7.552, -3.473, 17.696], [-3.192, 4.859, 20.3], [-7.168, 1.515, 19.468], [-2.188, -0.024, 19.754], [-5.984, -3.35, 19.886], [-5.182, 3.259, 19.992], [-1.343, 6.718, 20.374], [-4.039, -1.694, 19.923], [-0.288, 1.751, 19.895], [-5.415, 5.808, 19.494], [-1.687, 9.285, 20.288], [-4.648, 0.764, 19.605], [-0.681, 4.243, 20.137], [-2.765, 2.406, 19.921], [-6.529, -0.8, 20.279], [-3.625, 7.434, 20.274], [-7.438, 4.221, 19.767]]}}], "notes_on_the_results": {"notes": ["in all of its cells the two crystals have mixed, so the interface isn't abrupt: the barrier there is that of the mixed layer found, and not of the contact's own crystal and face, and the interface energy includes the heat of that reaction, as far as this thin cell and short search let it go", "the search could add or remove atoms at the chemical potentials given, as if from a reservoir, and the interface energy includes what that gained; had the two crystals been their only source, with pure elements left over, the same cells would give −1.25 J/m², or less if those elements reacted in turn"]}, "run_times": ["structure search with the learned potential PET-MAD, 2 runs (201 to 207 atoms): 1,057 to 1,172 s each on 16 vCPUs (AMD EPYC).", "r²SCAN relaxation in our DFT code, 2 runs (201 to 207 atoms): 489 to 683 s each on 16 vCPUs (Intel Xeon).", "r²SCAN single point in our DFT code (207 atoms): 1,252 s on 60 vCPUs (AMD EPYC).", "r²SCAN single point in our DFT code (201 atoms): 250 s on 60 vCPUs (AMD EPYC)."]}